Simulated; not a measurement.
{"formula": "Y2SnS4", "space_group": "Fd-3m", "property": "spin–orbit splittings at the band edges", "method": {"name": "r²SCAN with spin–orbit coupling", "program": "dft", "known_error": "In our tests on 11 semiconductors with no atom heavier than tellurium, r²SCAN's split-off energies were typically 5% under the measured ones (in Carrier and Wei, arXiv:cond-mat/0403409), while its gaps are usually too narrow, and its spin splittings have had only one test against measurement (Sakano et al., arXiv:1205.3005)."}, "notes": ["The bands, and so the gap, were made self-consistent with spin–orbit coupling, with no atom moved.", "The crystal has an inversion, which with time reversal keeps every level twofold, so no band's spins are split.", "The remaining notes are on the crystal's structure and ground state.", "The gap in r²SCAN+rVV10 is typically 20 to 30% too narrow, by our tests."], "values": {"r²SCAN_gap_without_the_coupling_eV": 1.51, "r²SCAN_gap_with_the_coupling_eV": 1.5, "valence_top_at": "W", "conduction_bottom_at": "Γ", "valence_spin_splitting_meV": 0, "valence_spin_splitting_coefficient_α_eV_Å": 0, "conduction_spin_splitting_meV": 0, "conduction_spin_splitting_coefficient_α_eV_Å": 0}, "structure": {"origin_choice": 2, "cell": {"a": 11.499}, "sites": [["Y", "16c", 0, 0, 0], ["Sn", "8b", 0.375, 0.375, 0.375], ["S", "32e", 0.2379, 0.2379, 0.2379]], "relaxed_in": "r²SCAN+rVV10", "starting_structure": "a calculated one from the Alexandria database"}, "ground_state": {"method": "r²SCAN+rVV10", "program": "dft", "energy_above_hull_meV_per_atom": 93, "magnetic_order": "none"}, "notes_on_the_results": {"notes": ["Without the coupling, neither edge is a threefold level that lies clear of the other bands, so no split-off energy is given."]}, "run_times": {"this_property": ["r²SCAN single point, 2 runs (14 atoms): 8 s (3×3×3 k-mesh) and 12 s (5×5×5 k-mesh) on 4 vCPUs (AMD EPYC).", "r²SCAN single point with band energies, 4 runs (14 atoms, 3×3×3 k-mesh): from 10 s (bands at 13 k-points) to 12 s (bands at 22 k-points) on 4 vCPUs (AMD EPYC), summing to 43 s.", "r²SCAN+SOC single point with band energies (14 atoms, 3×3×3 k-mesh, with a search for the band edges over many further k-points): 8 s on 16 vCPUs (AMD EPYC).", "Together these used 6.3 vCPU-minutes."]}}